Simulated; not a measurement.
{"what": "the In 3d, Ga 2p, Zn 2p and O 1s XPS lines at a defect", "defect": "a vacancy of O", "place": "1.1 Å into the amorphous In₃GaZn₂O₈ from interface 1, amorphous In₃GaZn₂O₈ under amorphous Al₂O₃", "stack": "amorphous Al₂O₃ on amorphous In₃GaZn₂O₈", "series": ["XPS lines: the O vacancy in a stack of amorphous Al₂O₃ on amorphous In₃GaZn₂O₈, by its depth at interface 1, amorphous In₃GaZn₂O₈ under amorphous Al₂O₃"], "model": "The clean cell has 270 atoms and is 11.0 × 11.0 Å in the plane. It repeats 15 Å of amorphous In₃GaZn₂O₈ and 12 Å of amorphous Al₂O₃, with no vacuum. The periodic stack has 15 Å of amorphous In₃GaZn₂O₈ and 12 Å of amorphous Al₂O₃, with two abrupt interfaces and no hydrogen. Both glasses were melted and quenched together, with walls to keep their cations from mixing, on the learned potential NEP89, and then annealed on the learned potential PET-MAD, while a restraint kept the layers from polarising along the normal. This one was chosen from 8 that r²SCAN relaxed, by their energies, gaps, built-in fields and odd coordinations. It was quenched as InGaZnO₄, and In then replaced half of the Ga, evenly in depth and on the sites with more neighbours. r²SCAN aged it by keeping whichever of 882 local disturbances lowered it, and relaxed its atoms and its period at a fixed area. The glass rearranged on that replacement, with atoms moving by up to 2.1 Å, so a site may have other neighbours than in the InGaZnO₄ stack. It is one model of many possible local structures.", "method": "XPS binding energies by ΔSCF in VASP 6.6.1, with plane waves to 420 eV and PAW potentials, in the screened hybrid HSE06, the meta-GGA r²SCAN and the GGA PBEsol, each self-consistent. A binding energy is the total energy with one core electron taken from one atom, less the ground state's, with the atoms held. The valence electrons relax about the hole. The hole is spherical and has no spin, and the other core electrons are frozen, so there are no multiplets, spin–orbit splittings, satellites or widths. The structures were relaxed beforehand in our DFT code's HSE06. The runs have the one k-point (¼, ¼, ¼). The electron leaves the cell, and the hole's periodic images are removed by this study's own solution of Komsa and Pasquarello's model, with the layers' calculated optical permittivities. That leaves a lone hole at its nearest interface, with the thick layer on each side going on for ever, and with any layer of under 8.5 Å between them as it is. No layer has free carriers. The defect has the lowest form that a search found near its site, from starts that were built by rule or proposed by learned potentials. It's named as it was built, and its bonds show what it became. Only a few of the added and near atoms have a hole. Most near ones were picked for a bond to an added atom or for the largest change of their potential in our DFT code, so they aren't typical. Each charge has the spin that a search for lower electronic states found in our DFT code, and keeps it with the hole. Of the charges that stayed at the defect, those given are up to three that HSE06 has lowest as the Fermi level crosses the upper half of the gap of amorphous In₃GaZn₂O₈, with the one at its top, and the neutral one of a bare O vacancy. None under −4 was tried, and those over +4 only for some impurities and added protons. The defect's own images are removed by that model too, with static permittivities, and its cell is lined up with the clean stack at the far atoms. The PAW files are Al_GW, Ga_d, In_d, O and Zn. VASP's warning from BRMIX comes once, as a charged cell's run starts from neutral atoms' densities, and is harmless there. Where mixing didn't settle, a run went on by direct minimisation, and any error from FEXCP is that first try's.", "known_errors": "Against measurements, this study's HSE06 values (r²SCAN's at metals) were off on average by 0.32 eV (28.4%) in 55 shifts of atoms at interfaces or defects (with the right sign in 50 of the 51 of 0.3 eV or more), 0.33 eV (12.1%) in 16 shifts between layers (with the right sign in 16 of the 16 of 0.3 eV or more) and 0.42 eV (42% of a typical shift of 1 eV) in 38 lines counted from another element's or from a metal's Fermi level. Our marks are 25% with nine right signs in ten for each of the first two groups, and 0.5 eV for the third. By those, the first misses. Without GeO₂'s values, whose miss led us to change Ge's PAW file, the first group was 0.29 eV (26.6%) off, and the first misses. 49 more measured values have no calculated one. A measured peak's assignment to a bonding is itself often inferred, and some were measured on another shell, as Ga's and Ge's 3d. Of the shifts in the first two groups, In's 2 were 0.20 eV (41%) off, too small; Ga's 6 were 0.39 eV (55%) off, too small; O's 12 were 0.50 eV (32.1%) off. As a test of the frozen core, HSE06's shifts between gas molecules were set against all-electron ΔSCF in PySCF: In 3d was, in one shift, within 0.01 eV (1%); Ga 2p was, on average over 2 shifts, 0.08 eV (5%) too large; Zn 2p was, on average over 2 shifts, 0.07 eV (5%) too small; O 1s was, on average over 15 shifts, 0.02 eV (1%) off. In r²SCAN, a cell of twice the area moved six shifts in three clean stacks by up to 0.04 eV (4% of a shift of 1 eV), and a 4 × 4 mesh of k-points by up to 0.01. A shift between two layers includes this model's interface dipole. Its error can only be judged from the band offsets, which have the functional's own error too. Over this study's defects the size checks average 0.02, 0.03 and 0.07 eV at charges 0, ±1 and ±2 (about 9, 3 and 6% of the initial-state changes), though far-reaching forms have none. At ±3 and ±4, where few have one, the correction for the defect's images averages 0.4 eV (25%). No higher charge has one, so those are the least sure. ", "notes": ["With the defect in charge +2, 5 bonds beyond the defect's own atoms have formed or broken, so the changes include a rearrangement of the stack.", "With the defect in charge 0, Zn59 lies 2.6 Å from its own site in the clean stack; 6 bonds beyond the defect's own atoms have formed or broken, so the changes include a rearrangement of the stack."], "conventions": "A shift is positive where the binding energy is higher, and counts from a layer's mean line in the clean stack: In 3d, Ga 2p, Zn 2p and O 1s from that of the amorphous In₃GaZn₂O₈ and O 1s from that of the amorphous Al₂O₃. A mean line is that of the layer's regular inner atoms, with their mean initial state and the mean screening of up to three of them. A shift's initial-state part is that of the core's Kohn–Sham level in the ground state, and its final-state part is the rest, which comes from how the hole is screened. Where both layers have an element, each atom's shift counts from the layer in which it lies. No shift between the two layers is given, since this model's interface dipole is probably far from a real stack's. Each binding energy is calculated as a difference from the same line in a gas, and put on an absolute scale by the measured Zn 2p₃/₂ at 1029.1 eV in Zn (as given in J. Chem. Phys., 68, 696, 1978) and O 1s at 539.9 eV in H₂O (as given in Huang, J. Chem. Theory Comput., 20, 7990, 2024). A shift uses no measured value. The valence edge of amorphous In₃GaZn₂O₈ is its bulk's, at the layer's middle in the clean stack, in each functional's own bands, and a crystal's includes spin–orbit coupling. Its distance from this cell's last filled level is our DFT code's, with r²SCAN's for PBEsol. A measurement from the Fermi level is higher by that level's height over the edge. An IAO charge is an atom's charge in our DFT code's intrinsic atomic orbitals, in HSE06, without the hole. Atoms keep their numbers in the clean stack. A depth counts from the plane that divides two layers, which an interface's own atoms can lie on either side of. Interface 1 is amorphous In₃GaZn₂O₈ under amorphous Al₂O₃. Interface 2 is amorphous In₃GaZn₂O₈ over amorphous Al₂O₃. Added atoms follow the last. A change is an atom's binding energy with the defect, less its own in the clean stack. Places in Å count from the defect's centre, with z across the layers. A size check is what a cell of twice the area, relaxed again, would add to a line's initial-state part, going by the potential at that atom in our DFT code's HSE06. The values don't include it.", "mean_lines_of_the_clean_stack": [{"line": "In 3d", "layer": "amorphous In₃GaZn₂O₈", "inner_atoms": 18, "of_which_a_hole_counts_in_the_mean": 3, "shift_eV": "the zero", "In 3d binding energy from the valence edge of amorphous In₃GaZn₂O₈, less that of gaseous InCl₃ from the vacuum, eV": {"HSE06": -11.09, "r²SCAN": -10.31, "PBEsol": -10.1}, "standard_deviation_of_their_initial_state_shifts_in_PBEsol_eV": 0.25, "slope_of_the_layer's_initial_state_shifts_along_z_in_PBEsol_eV_per_nm": 0.07, "part of the line that is screening by the other layers, in the continuum model, eV": 0.03}, {"line": "Ga 2p", "layer": "amorphous In₃GaZn₂O₈", "inner_atoms": 6, "of_which_a_hole_counts_in_the_mean": 3, "shift_eV": "the zero", "Ga 2p binding energy from the valence edge of amorphous In₃GaZn₂O₈, less that of gaseous GaCl₃ from the vacuum, eV": {"HSE06": -10.93, "r²SCAN": -10.17, "PBEsol": -9.94}, "standard_deviation_of_their_initial_state_shifts_in_PBEsol_eV": 0.24, "slope_of_the_layer's_initial_state_shifts_along_z_in_PBEsol_eV_per_nm": 0.07, "part of the line that is screening by the other layers, in the continuum model, eV": 0.04}, {"line": "Zn 2p", "layer": "amorphous In₃GaZn₂O₈", "inner_atoms": 12, "of_which_a_hole_counts_in_the_mean": 3, "shift_eV": "the zero", "Zn 2p₃/₂ binding energy from the valence edge of amorphous In₃GaZn₂O₈, eV": {"HSE06": 1019.12, "r²SCAN": 1019.8, "PBEsol": 1019.92}, "standard_deviation_of_their_initial_state_shifts_in_PBEsol_eV": 0.19, "slope_of_the_layer's_initial_state_shifts_along_z_in_PBEsol_eV_per_nm": 0.07, "part of the line that is screening by the other layers, in the continuum model, eV": 0.03}, {"line": "O 1s", "layer": "amorphous In₃GaZn₂O₈", "inner_atoms": 47, "of_which_a_hole_counts_in_the_mean": 3, "shift_eV": "the zero", "O 1s binding energy from the valence edge of amorphous In₃GaZn₂O₈, eV": {"HSE06": 527.79, "r²SCAN": 528.61, "PBEsol": 528.94}, "standard_deviation_of_their_initial_state_shifts_in_PBEsol_eV": 0.36, "slope_of_the_layer's_initial_state_shifts_along_z_in_PBEsol_eV_per_nm": 0.07, "part of the line that is screening by the other layers, in the continuum model, eV": 0.03}, {"line": "O 1s", "layer": "amorphous Al₂O₃", "inner_atoms": 37, "of_which_a_hole_counts_in_the_mean": 3, "shift_eV": "the zero", "standard_deviation_of_their_initial_state_shifts_in_PBEsol_eV": 0.4, "slope_of_the_layer's_initial_state_shifts_along_z_in_PBEsol_eV_per_nm": 0.36, "part of the line that is screening by the other layers, in the continuum model, eV": -0.06}], "the_same_atoms_in_the_clean_stack": [{"atom": "In14", "place": "at interface 1", "bonds_angstrom": {"O138": 2.078, "O264": 2.094, "O84": 2.121, "O260": 2.183, "O115": 2.236}, "iao_charge": 1.23, "In 3d shift, eV": {"HSE06": 0.19, "r²SCAN": 0.21, "PBEsol": 0.2}, "parts_of_PBEsol's_shift_eV": {"initial_state": 0.03, "final_state": 0.17}}, {"atom": "Ga7", "place": "1.3 Å into the amorphous In₃GaZn₂O₈ from interface 1", "bonds_angstrom": {"O119": 1.852, "O84": 1.859, "O102": 1.867, "O225": 1.869}, "iao_charge": 1.14, "Ga 2p shift, eV": {"HSE06": 0.31, "r²SCAN": 0.3, "PBEsol": 0.3}, "parts_of_PBEsol's_shift_eV": {"initial_state": 0.2, "final_state": 0.1}}, {"atom": "Zn59", "place": "2.5 Å into the amorphous In₃GaZn₂O₈ from interface 1", "bonds_angstrom": {"O112": 1.924, "O84": 1.98, "O241": 2.021, "O266": 2.119}, "iao_charge": 1.52, "Zn 2p shift, eV": {"HSE06": 0.24, "r²SCAN": 0.23, "PBEsol": 0.22}, "parts_of_PBEsol's_shift_eV": {"initial_state": 0.0, "final_state": 0.22}}, {"atom": "O117", "place": "1.3 Å into the amorphous In₃GaZn₂O₈ from interface 1", "bonds_angstrom": {"Ga8": 1.844, "In25": 2.123, "In31": 2.267}, "bond_angles_degrees": [106, 116, 121], "iao_charge": -0.82, "O 1s shift, eV": {"HSE06": -0.27, "r²SCAN": -0.26, "PBEsol": -0.26}, "parts_of_PBEsol's_shift_eV": {"initial_state": -0.4, "final_state": 0.14}}, {"atom": "O113", "place": "1.2 Å into the amorphous Al₂O₃ from interface 1", "bonds_angstrom": {"Al182": 1.785, "Al169": 1.799, "Al146": 1.818}, "bond_angles_degrees": [114, 120, 123], "iao_charge": -0.89, "O 1s shift, eV": {"HSE06": 0.64, "r²SCAN": 0.61, "PBEsol": 0.54}, "parts_of_PBEsol's_shift_eV": {"initial_state": 0.57, "final_state": -0.03}}], "with_the_defect": [{"charge": "+2", "net_spin_moment_mu_B": 0, "Fermi levels at which our DFT code's HSE06 has it lowest of the charges that stayed at the defect, in eV over the valence edge of amorphous In₃GaZn₂O₈ where that layer comes nearest, in a gap of 2.26 eV": [0.0, 2.26], "place": "1.1 Å into the amorphous In₃GaZn₂O₈ from interface 1", "new_bonds_angstrom": {"Ga7–O117": 1.89, "In14–O225": 2.36, "Zn44–O104": 2.1, "Zn59–O138": 1.96}, "broken_bonds_angstrom": {"In21–O72": 2.79, "In29–O104": 2.82, "In31–O117": 3.3, "Zn44–O138": 2.67}, "atoms_with_a_hole": [{"atom": "In14", "which": "2.2 Å from the defect's centre", "place": "0.2 Å into the amorphous Al₂O₃ from interface 1", "bonds_angstrom": {"O138": 1.999, "O264": 2.063, "O115": 2.146, "O260": 2.174, "O225": 2.357}, "iao_charge": 1.25, "In 3d shift, eV": {"HSE06": 1.05, "r²SCAN": 1.0, "PBEsol": 0.92}, "parts_of_PBEsol's_shift_eV": {"initial_state": 0.8, "final_state": 0.12}, "change_eV": {"HSE06": 0.86, "r²SCAN": 0.8, "PBEsol": 0.71}, "parts_of_PBEsol's_change_eV": {"initial_state": 0.77, "final_state": -0.06}, "size_check_eV": -0.03}, {"atom": "Ga7", "which": "2.9 Å from the defect's centre", "place": "1.2 Å into the amorphous In₃GaZn₂O₈ from interface 1", "bonds_angstrom": {"O225": 1.862, "O102": 1.865, "O119": 1.881, "O117": 1.886}, "iao_charge": 1.14, "Ga 2p shift, eV": {"HSE06": 1.01, "r²SCAN": 0.95, "PBEsol": 0.86}, "parts_of_PBEsol's_shift_eV": {"initial_state": 0.75, "final_state": 0.11}, "change_eV": {"HSE06": 0.69, "r²SCAN": 0.65, "PBEsol": 0.56}, "parts_of_PBEsol's_change_eV": {"initial_state": 0.56, "final_state": 0.0}, "size_check_eV": 0.06}, {"atom": "Zn59", "which": "2.2 Å from the defect's centre", "place": "2.6 Å into the amorphous In₃GaZn₂O₈ from interface 1", "bonds_angstrom": {"O112": 1.874, "O138": 1.964, "O266": 2.007, "O241": 2.014}, "iao_charge": 1.52, "Zn 2p shift, eV": {"HSE06": 0.79, "r²SCAN": 0.74, "PBEsol": 0.69}, "parts_of_PBEsol's_shift_eV": {"initial_state": 0.59, "final_state": 0.1}, "change_eV": {"HSE06": 0.55, "r²SCAN": 0.51, "PBEsol": 0.47}, "parts_of_PBEsol's_change_eV": {"initial_state": 0.59, "final_state": -0.12}, "size_check_eV": -0.08}, {"atom": "O117", "which": "4.5 Å from the defect's centre", "place": "1.1 Å into the amorphous In₃GaZn₂O₈ from interface 1", "bonds_angstrom": {"Ga8": 1.886, "Ga7": 1.886, "In25": 2.153}, "bond_angles_degrees": [103, 109, 112], "iao_charge": -0.78, "O 1s shift, eV": {"HSE06": 1.06, "r²SCAN": 1.01, "PBEsol": 0.91}, "parts_of_PBEsol's_shift_eV": {"initial_state": 0.63, "final_state": 0.28}, "change_eV": {"HSE06": 1.33, "r²SCAN": 1.27, "PBEsol": 1.17}, "parts_of_PBEsol's_change_eV": {"initial_state": 1.03, "final_state": 0.14}, "size_check_eV": 0.12}, {"atom": "O113", "which": "2.7 Å from the defect's centre", "place": "1.1 Å into the amorphous Al₂O₃ from interface 1", "bonds_angstrom": {"Al182": 1.775, "Al169": 1.808, "Al146": 1.813}, "bond_angles_degrees": [112, 120, 128], "iao_charge": -0.89, "O 1s shift, eV": {"HSE06": 1.53, "r²SCAN": 1.47, "PBEsol": 1.31}, "parts_of_PBEsol's_shift_eV": {"initial_state": 1.32, "final_state": -0.01}, "change_eV": {"HSE06": 0.89, "r²SCAN": 0.85, "PBEsol": 0.77}, "parts_of_PBEsol's_change_eV": {"initial_state": 0.75, "final_state": 0.02}, "size_check_eV": -0.06}], "near_atoms_angstrom": {"O138": [-1.98, 0.31, -0.54], "Zn59": [-1.1, -1.19, -1.45], "In14": [-1.51, 0.97, 1.29], "O225": [0.54, 2.14, 1.33], "O113": [1.45, -0.37, 2.23], "Ga7": [1.7, 2.3, -0.11], "O62": [-1.34, -1.88, 1.88], "O102": [1.11, 2.04, -1.86], "O241": [-0.2, -0.34, -3.05], "Al182": [0.31, -1.71, 2.54], "O112": [-0.62, -2.9, -0.86], "O119": [2.99, 0.98, 0.25], "Al146": [1.08, 1.29, 2.84], "Al169": [3.02, -0.44, 1.34], "Ga2": [1.44, 0.56, -2.99], "O115": [-0.6, 0.83, 3.23], "O105": [2.96, -1.84, 0.33], "O117": [1.61, 4.18, 0.02]}, "PBEsol's initial-state changes of the near atoms' lines, with no hole, eV": {"O138 1s": 1.05, "Zn59 2p": 0.59, "In14 3d": 0.77, "O225 1s": 0.76, "O113 1s": 0.75, "Ga7 2p": 0.56, "O62 1s": 0.45, "O102 1s": 0.25, "O241 1s": 0.46, "Al182 2p": 0.38, "O112 1s": 0.86, "O119 1s": 0.54, "Al146 2p": 0.62, "Al169 2p": 0.71, "Ga2 2p": 0.33, "O115 1s": 0.71, "O105 1s": 0.75}}, {"charge": "0", "net_spin_moment_mu_B": 0, "Fermi levels at which our DFT code's HSE06 has it lowest of the charges that stayed at the defect, in eV over the valence edge of amorphous In₃GaZn₂O₈ where that layer comes nearest, in a gap of 2.26 eV": "none", "place": "1.1 Å into the amorphous In₃GaZn₂O₈ from interface 1", "new_bonds_angstrom": {"In6–O78": 2.38, "Ga7–In14": 2.71, "In38–O138": 2.42, "Zn43–O104": 2.06, "Zn59–O85": 2.13, "Zn59–O224": 2.09}, "broken_bonds_angstrom": {"In6–O224": 3.36, "Zn41–O132": 2.59, "Zn43–O85": 2.92, "Zn59–O241": 3.28}, "atoms_with_a_hole": [{"atom": "In14", "which": "1.9 Å from the defect's centre", "place": "0.3 Å into the amorphous In₃GaZn₂O₈ from interface 1", "bonds_angstrom": {"O264": 2.136, "O138": 2.193, "O260": 2.335, "O115": 2.444, "Ga7": 2.713}, "iao_charge": 0.89, "In 3d shift, eV": {"HSE06": -0.22, "r²SCAN": -0.16, "PBEsol": -0.13}, "parts_of_PBEsol's_shift_eV": {"initial_state": 0.2, "final_state": -0.33}, "change_eV": {"HSE06": -0.41, "r²SCAN": -0.37, "PBEsol": -0.33}, "parts_of_PBEsol's_change_eV": {"initial_state": 0.17, "final_state": -0.5}}, {"atom": "Ga7", "which": "1.8 Å from the defect's centre", "place": "1.2 Å into the amorphous In₃GaZn₂O₈ from interface 1", "bonds_angstrom": {"O225": 1.891, "O102": 1.915, "O119": 1.924, "In14": 2.713}, "iao_charge": 0.81, "Ga 2p shift, eV": {"HSE06": -0.33, "r²SCAN": -0.31, "PBEsol": -0.18}, "parts_of_PBEsol's_shift_eV": {"initial_state": 0.38, "final_state": -0.56}, "change_eV": {"HSE06": -0.64, "r²SCAN": -0.61, "PBEsol": -0.48}, "parts_of_PBEsol's_change_eV": {"initial_state": 0.18, "final_state": -0.66}}, {"atom": "Zn59", "which": "4.5 Å from the defect's centre", "place": "3.6 Å into the amorphous In₃GaZn₂O₈ from interface 1", "bonds_angstrom": {"O112": 1.901, "O266": 1.946, "O224": 2.092, "O85": 2.125}, "iao_charge": 1.51, "Zn 2p shift, eV": {"HSE06": 0.14, "r²SCAN": 0.14, "PBEsol": 0.15}, "parts_of_PBEsol's_shift_eV": {"initial_state": 0.05, "final_state": 0.1}, "change_eV": {"HSE06": -0.09, "r²SCAN": -0.08, "PBEsol": -0.07}, "parts_of_PBEsol's_change_eV": {"initial_state": 0.04, "final_state": -0.11}}, {"atom": "O117", "which": "5.1 Å from the defect's centre", "place": "1.3 Å into the amorphous In₃GaZn₂O₈ from interface 1", "bonds_angstrom": {"Ga8": 1.842, "In25": 2.146, "In31": 2.184}, "bond_angles_degrees": [108, 116, 125], "iao_charge": -0.82, "O 1s shift, eV": {"HSE06": -0.32, "r²SCAN": -0.3, "PBEsol": -0.27}, "parts_of_PBEsol's_shift_eV": {"initial_state": -0.47, "final_state": 0.2}, "change_eV": {"HSE06": -0.05, "r²SCAN": -0.04, "PBEsol": -0.02}, "parts_of_PBEsol's_change_eV": {"initial_state": -0.07, "final_state": 0.05}}, {"atom": "O113", "which": "2.7 Å from the defect's centre", "place": "1.2 Å into the amorphous Al₂O₃ from interface 1", "bonds_angstrom": {"Al182": 1.789, "Al169": 1.789, "Al146": 1.859}, "bond_angles_degrees": [112, 122, 125], "iao_charge": -0.89, "O 1s shift, eV": {"HSE06": 0.48, "r²SCAN": 0.47, "PBEsol": 0.44}, "parts_of_PBEsol's_shift_eV": {"initial_state": 0.63, "final_state": -0.19}, "change_eV": {"HSE06": -0.16, "r²SCAN": -0.14, "PBEsol": -0.1}, "parts_of_PBEsol's_change_eV": {"initial_state": 0.06, "final_state": -0.16}}], "near_atoms_angstrom": {"Ga7": [1.03, 1.45, -0.12], "In14": [-1.44, 0.84, 0.84], "O113": [1.43, -0.32, 2.29], "O138": [-2.5, 0.9, -1.08], "Al182": [0.25, -1.67, 2.35], "O62": [-1.43, -1.88, 1.71], "O119": [2.81, 0.82, 0.23], "O102": [1.07, 1.98, -1.96], "O225": [0.93, 2.54, 1.43], "O241": [-0.38, -0.41, -3.14], "O115": [-0.59, 0.99, 3.12], "Al146": [1.08, 1.42, 2.82], "Ga2": [1.18, 0.51, -3.1], "O134": [0.67, -3.04, 1.27], "Al169": [3.0, -0.46, 1.45], "Al179": [-1.17, -3.38, 0.61], "O105": [3.08, -1.87, 0.48], "Zn59": [-2.24, -3.01, -2.46], "O117": [1.4, 4.89, -0.19]}, "PBEsol's initial-state changes of the near atoms' lines, with no hole, eV": {"Ga7 2p": 0.18, "In14 3d": 0.17, "O113 1s": 0.06, "O138 1s": 0.26, "Al182 2p": -0.03, "O62 1s": 0.0, "O119 1s": -0.09, "O102 1s": -0.27, "O225 1s": -0.49, "O241 1s": -0.8, "O115 1s": -0.59, "Al146 2p": -0.28, "Ga2 2p": -0.3, "O134 1s": -0.04, "Al169 2p": -0.02, "Al179 2p": 0.14, "O105 1s": 0.04, "Zn59 2p": 0.04}}], "agreement_of_the_functionals_on_the_changes": {"margin": 0.1, "all methods": {"on_each_atom's_sign": {"agree": 7, "disagree": 0, "too_close_to_tell": 3}, "on_each_pair's_order": {"agree": 40, "disagree": 0, "too_close_to_tell": 5}}, "r²SCAN against HSE06": {"on_each_atom's_sign": {"agree": 8, "disagree": 0, "too_close_to_tell": 2}, "on_each_pair's_order": {"agree": 41, "disagree": 0, "too_close_to_tell": 4}, "mean_difference": -0.013, "mean_absolute_difference_as_percent_of_the_mean_size": 6.2, "mean_absolute_difference_in_changes_between_atoms_as_percent_of_their_mean_size": 5.8}, "PBEsol against HSE06": {"on_each_atom's_sign": {"agree": 7, "disagree": 0, "too_close_to_tell": 3}, "on_each_pair's_order": {"agree": 40, "disagree": 0, "too_close_to_tell": 5}, "mean_difference": -0.029, "mean_absolute_difference_as_percent_of_the_mean_size": 17.5, "mean_absolute_difference_in_changes_between_atoms_as_percent_of_their_mean_size": 17.2}}, "median minutes for one hole on 32 CPUs, with each functional starting from the last one's orbitals": {"PBEsol": 6.1, "r²SCAN": 5.8, "HSE06": 57.4}, "run_times": ["single points of the ground state in VASP, in PBEsol, then r²SCAN, then HSE06, 3 runs (269 to 270 atoms): 5,388 to 5,987 s each on 32 vCPUs (AMD EPYC, Intel Xeon).", "single points with a core hole in VASP, in PBEsol, then r²SCAN, then HSE06, 30 runs (269 to 270 atoms): 2,311 to 6,234 s each on 32 vCPUs (AMD EPYC, Intel Xeon)."]}